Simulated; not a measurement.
{"formula": "Nb7Fe6B8", "space_group": "P6/m", "property": "orbital make-up of the electronic states", "method": {"name": "r²SCAN, with Löwdin's projections of the states", "program": "our DFT code", "known_error": "In our tests on 61 crystals, our DFT code and VASP agreed within 0.05 eV on a centre and 1 point on a share nine times in ten, but another choice of orbitals often changes a share by 10 to 60% of itself, and typically moves a centre by 0.1 eV, or by 0.3 for an early metal's d and 0.7 for a metal's p."}, "notes": ["Our DFT code projects the states on free atoms' orbitals, made orthogonal by Löwdin's method, and our own script averages over energy, so counts and shares are approximate.", "A shell's centre is the mean energy of the middle 80% of its filled states, over all its element's atoms, and its marks are the means around their 10% and 90% points. Its count includes its share of the bonds, so a formally empty shell has one too.", "Energies are from the Fermi level, and states are counted down to −12 eV, or −17 for Nb 4d and B 2p. A shell may have gaps between its marks, so its centre is a mean and needn't be a level. Weight in a distant band can pull a mark far out, and the centre too.", "Densities of states are of both spins, and are converged to about 5%, except beside narrow peaks and in dips. Those at the Fermi level are averaged over about 0.1 eV, so beside a steep edge they take in its tail.", "The rest of the states lies in shells that aren't named, such as most elements' outer s, or in no orbital, as between the atoms. Most metals' empty p shells aren't projected on, so their neighbours' counts and shares take in part of that weight.", "The remaining notes are on the crystal's structure and ground state.", "r²SCAN puts the magnetic metals Cr, Fe and Co too low in energy beside many of their compounds, so one that has been made can seem unstable, most of all where that element is among its competing phases.", "r²SCAN can give a metal moments that are too large, or that the real one lacks, and can choose the wrong order."], "caution": "The crystal's structure or ground state is in some doubt; see the notes after the results.", "structure": {"cell": {"a": 9.091, "c": 3.198}, "sites": [["Nb", "1a", 0, 0, 0], ["Nb", "6j", 0.0843, 0.3766, 0], ["Fe", "6k", 0.1612, 0.6451, 0.5], ["B", "2c", "1/3", "2/3", 0], ["B", "6k", 0.0712, 0.8428, 0.5]], "relaxed_in": "r²SCAN", "starting_structure": "a guess, made by putting other elements into another crystal's structure, and relaxing or resizing it with learned potentials"}, "values": {"filled_shells": {"Nb 4d": {"electrons_per_atom": 4.2, "centre_eV": -3.19, "lower_mark_eV": -7.0, "upper_mark_eV": -0.9}, "Fe 3d": {"electrons_per_atom": 6.7, "centre_eV": -2.3, "lower_mark_eV": -4.4, "upper_mark_eV": -0.6}, "B 2p": {"electrons_per_atom": 2.6, "centre_eV": -4.35, "lower_mark_eV": -8.0, "upper_mark_eV": -1.7}}, "states_at_the_fermi_level_per_eV_per_atom": 0.31, "mean_states_per_eV_per_atom_in_ranges_from_the_fermi_level": {"−1.5 to 0 eV": 0.64, "−0.3 to 0 eV": 0.44, "0 to 0.3 eV": 0.37, "0 to 1.5 eV": 0.45}, "shares_at_the_fermi_level_percent": {"Fe 3d": 49, "Nb 4d": 38, "B 2p": 8, "the rest": 4}, "states_at_the_fermi_level_per_eV_per_atom_of_its_element": {"Nb 4d": 0.36, "Fe 3d": 0.54, "B 2p": 0.065}}, "ground_state": {"method": "r²SCAN", "program": "our DFT code", "energy_above_hull_meV_per_atom": 65, "magnetic_order": "antiferromagnetic"}, "notes_on_the_results": {"notes": ["Within 1.5 eV of the Fermi level the density of states, per eV and atom and averaged over about 0.1 eV, is highest (0.82) at the lower end of that range. Within 1.5 eV of the Fermi level it is lowest (0.31) at +0.05 eV.", "The remaining notes are on the crystal's structure and ground state.", "A non-collinear magnetic order, of which none was calculated, is likely to be lower.", "In its magnetic order, a distortion shifts atoms by up to 0.01 Å, which is averaged out in the structure that is given."]}, "run_times": {"this_property": ["Our DFT code, r²SCAN single point with density of states (21 atoms, 275 k-points, 1,701-point k-mesh for the density of states, spin-polarised): 6.3 min on 16 vCPUs (AMD EPYC)."]}}